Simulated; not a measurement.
{"material": "amorphous Al₆₄P₂₅B₁₁ oxide", "family": "silicate glasses and oxynitrides", "design": {"base": "Al", "second": "P", "second_percent": 25, "third": "B", "third_percent": 11, "fourth": null, "fourth_percent": 0, "nitrogen": 0}, "nominal_atomic_percent": {"Al": 23.27, "B": 4.0, "O": 63.64, "P": 9.09}, "method": "The learned potential PET-MAD-S 1.6 cooled 6 melts of about 99 atoms (starting temperature 4000 to 4400 K) at 110 to 120 K/ps, with its pressure corrected to DFT's, to 45% of their starting temperature, and then to 300 K in a few ps. r²SCAN+rVV10 then relaxed each glass's atoms and volume at 0 K. Springs kept the hot anions from pairing. So fast a quench leaves more disorder than a real glass has, and the composition may really crystallise or unmix. VASP then calculated the cells in r²SCAN+rVV10 at one k-point, without spin. A learned potential proposes how the ions follow a strain or a field, and directions in which it slides are pinned. That can leave one cell's modulus a fifth too high. The moduli are Voigt's averages, an upper bound. Neighbours are counted within 1.32 times the cation's usual distance to its three nearest anions, and their means are over the cations. The mean bond length averages each kind of bond's median. The formation energy is from the elements' crystals and molecules, with no correction. The electrons' responses are plain r²SCAN's. The spectrum is of independent electrons on a finer mesh, with the empty bands raised by HSE06's shift. Tauc's line is fitted where α is 30,000 to 200,000 per cm, and no gap is given where it ends well below the cells' lowest transitions. The index is at 633 nm, from ε∞ in a finite field, with that spectrum's dispersion.", "check_against_measurements": {"summary": "Against measurements on dense films and bulk glasses of oxides and oxynitrides, this method's mean error, and its root-mean-square error in a change, were: density 1% low and 5% (45 cases); Young's modulus 18% low and 21% (29 cases); index 1% high and 3% (34 cases); dielectric constant κ 3% low and 37% (76 cases); Tauc gap 13% low and 23% (31 cases, and 1 with no value). Over amorphous materials of all sorts, they were 1% high and 2% for 50 bond lengths, and 1% high and 13% for 53 coordination numbers. No formation energy or thermal conductivity was compared.", "properties": {"density": {"bar": "met", "least_change_taken_as_resolved": "12%"}, "Young's modulus": {"bar": "missed, with an error in a change of 21% (23% among films), against a bar of 11% and 64% for predicting no change", "least_change_taken_as_resolved": "26%"}, "refractive index": {"bar": "missed, with an error in a change of 4.1% among films, against a bar of 3.5% and 19% for predicting no change", "least_change_taken_as_resolved": "7%"}, "dielectric constant κ": {"bar": "missed, with an error in a change of 37% (45% among films), against a bar of 15% and 90% for predicting no change", "least_change_taken_as_resolved": "57%"}, "Tauc gap": {"bar": "missed, with an error in a change of 23%, against a bar of 9% and 39% for predicting no change", "least_change_taken_as_resolved": "26%"}, "mean bond length": {"bar": "missed, with an error in a change of 2.7% among films, against a bar of 2% and 22% for predicting no change", "least_change_taken_as_resolved": "4%"}, "mean coordination number": {"bar": "missed, with an error in a change of 13% (15% among films), against a bar of 10% and 69% for predicting no change", "least_change_taken_as_resolved": "17%"}}}, "density_g_per_cm3": {"mean": 2.797, "standard_error": 0.066, "cells": 6}, "youngs_modulus_gpa": {"mean": 101.102, "standard_error": 11.916, "cells": 5}, "refractive_index": {"mean": 1.578, "standard_error": 0.014, "cells": 4}, "static_dielectric_constant": {"mean": 6.28, "standard_error": 0.533, "cells": 4}, "tauc_gap_ev": {"mean": 6.686, "standard_error": 0.054, "cells": 4}, "mean_coordination": {"mean": 4.204, "standard_error": 0.042, "cells": 6}, "mean_bond_length_angstrom": {"mean": 1.696, "standard_error": 0.006, "cells": 6}, "formation_energy_ev_per_atom": {"mean": -2.916, "standard_error": 0.005, "cells": 6}, "neighbours": {"Al": {"O": {"number": 4.464, "median_distance_angstrom": 1.795}}, "B": {"O": {"number": 3.167, "median_distance_angstrom": 1.384}}, "O": {"Al": {"number": 1.63, "median_distance_angstrom": 1.795}, "B": {"number": 0.201, "median_distance_angstrom": 1.384}, "P": {"number": 0.571, "median_distance_angstrom": 1.524}}, "P": {"O": {"number": 4.0, "median_distance_angstrom": 1.524}}}, "spectrum": {"note": "Near and below the gap it includes the defect states that so fast a quench leaves.", "photon_energy_ev": [5.7, 6.2, 6.7, 7.2, 7.7, 8.2, 8.7, 9.2, 9.7], "epsilon_2": [0.0, 0.007, 0.037, 0.099, 0.181, 0.323, 0.549, 0.795, 1.071]}, "notes_on_the_results": {"remarks": ["Cell 5 gave no elastic constants. They came out unstable, which this method's noise can cause.", "HSE06's highest filled and lowest empty levels at Γ, which may be a defect's, lie 5.84, 6.00, 5.73, 6.05 eV apart in the cells. It puts the six levels on each side of the gap 1.17 eV further apart, on average, than r²SCAN does.", "Tauc's line is fitted to the cells' mean r²SCAN spectrum of independent electrons, raised by that much, where α is 30,000 to 200,000 cm⁻¹. α first reaches 10,000 cm⁻¹ at 6.85 eV and 100,000 cm⁻¹ at 8.45 eV.", "The cells' own indices are 1.582, 1.559, 1.616, 1.554, and those cells' mean density is 2.744 g/cm³."]}, "run_times": ["melt and quench on the learned potential PET-MAD-S 1.6, 6 runs (99 atoms): 6,746 to 7,135 s each on 4 vCPUs (AMD EPYC).", "r²SCAN+rVV10 relaxation in VASP, 6 runs (99 atoms): 159 to 394 s each on 16 vCPUs (AMD EPYC, Intel Xeon).", "r²SCAN response to a field in VASP, 4 runs (99 atoms): 501 to 1,699 s each on 16 vCPUs (AMD EPYC, Intel Xeon).", "r²SCAN+rVV10 force constants in VASP, 4 runs (99 atoms): 382 to 448 s each on 16 vCPUs (AMD EPYC, Intel Xeon).", "r²SCAN+rVV10 elastic constants in VASP, 5 runs (99 atoms): 501 to 1,023 s each on 16 vCPUs (AMD EPYC, Intel Xeon).", "HSE06 levels in VASP, 4 runs (99 atoms): 103 to 158 s each on 16 vCPUs (AMD EPYC, Intel Xeon).", "r²SCAN optical spectrum in VASP, 4 runs (99 atoms): 340 to 656 s each on 16 vCPUs (AMD EPYC).", "r²SCAN+rVV10 elastic constants in VASP, with no result: 601 s on 16 vCPUs (AMD EPYC)."]}